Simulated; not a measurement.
{"formula": "KAlH4", "space_group": "I4_1/a", "property": "band gap", "method": {"name": "HSE06, without phonons or spin–orbit coupling, but for the values that name the coupling", "program": "dft", "known_error": "In our tests on crystals other than halides to which it gave 4 to 6 eV, HSE06 missed 14 measured band gaps by 0.4 eV on average, nearly always too narrow, and 28 edges of absorption by as much, either way."}, "notes": ["HSE06's band edges were sought on its k-mesh, at points where the ground state's bands lie at or near their edges, and where its own levels pointed to a narrower gap. So a place that symmetry doesn't fix is usually taken from those bands, and is only rough.", "Coordinates of k are in the reciprocal axes of the conventional cell."], "structure": {"origin_choice": 2, "cell": {"a": 5.346, "c": 12.599}, "sites": [["K", "4a", 0, 0.25, 0.125], ["Al", "4b", 0, 0.25, 0.625], ["H", "16f", 0.094, 0.0167, 0.6974]], "relaxed_in": "r²SCAN", "starting_structure": "a calculated one from the Materials Project"}, "values": {"band_gap_eV": 5.85, "gap_type": "indirect", "valence_top_at": "near k = (0.27, 0.17, 0)", "conduction_bottom_at": "Γ", "least_direct_gap_eV": 6.14, "least_direct_gap_at": "near k = (0.06, 0.06, 0)", "band_gap_with_spin_orbit_eV": 5.84}, "ground_state": {"method": "r²SCAN", "program": "dft", "energy_above_hull_meV_per_atom": 0, "band_gap_eV": 5.16, "magnetic_order": "none"}, "notes_on_the_results": {"notes": ["The gap with spin–orbit coupling is HSE06's, less the 0.01 eV that the coupling takes from the gap in r²SCAN on this structure."]}, "run_times": {"this_property": ["HSE06 single point with band energies (12 atoms, 32 k-points, bands at 5 k-points): 10 s on 16 vCPUs (Intel Xeon).", "r²SCAN+SOC single point with band energies (12 atoms, 75 k-points, with a search for the band edges over many further k-points): 6 s on 16 vCPUs (Intel Xeon).", "Together these used 4.3 vCPU-minutes.", "Of these, the runs added for a study of the band edges with spin–orbit coupling (methods run: r²SCAN+SOC) used 96 vCPU-seconds.", "A calculation may also rest on runs that weren't added for it."]}}